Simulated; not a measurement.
{"formula": "Cu2HgGeS4", "space_group": "Pmn2_1", "property": "point defect", "of": {"defect": "N on S's site", "site": ["S", "2a", 0, 0.7088, 0.6479]}, "method": {"name": "r²SCAN supercell at one k-point, searched from several starting structures in PBEsol, corrected for its size, and set against HSE06's band edges", "program": "VASP 6.6.1, with our DFT code for the band edges and the permittivity, and pydefect 0.10.1 for the correction", "known_error": "Twenty-four acceptors' levels were 0.26 eV from measured ones on average, and mostly too deep; formation energies were 0.5 eV off for Schottky and Frenkel pairs, nearly all in halides, and a like calculation of neutral oxygen vacancies was 0.8 eV off."}, "notes": ["N₂ is taken as no richer than at 1000 K and 1 bar, and all else is at 0 K.", "The remaining notes are on the crystal's structure and ground state.", "r²SCAN puts Cu's and Ag's filled d levels too high, so such a compound's gap is typically 0.6 to 1.1 eV too narrow, and can close."], "caution": "Some of these results are doubtful; see the notes after them.", "values": {"host_band_gap_eV": 1.19, "stable_charges": [0, -1], "transition_levels": [{"charges": "0/-1", "above_valence_band_eV": 0.06, "below_conduction_band_eV": 1.13, "kind": "probably a shallow acceptor"}], "formation_energy_with_fermi_level_at_valence_band_top_eV": {"0": 3.41, "-1": 3.47}, "formation_energy_with_fermi_level_in_mid_gap_eV": 2.88, "growth_for_these_energies": {"favours_the_defect": "most", "chemical_potentials_from_elements_at_0_K_eV": {"N": -1.03, "S": -0.48}, "in_equilibrium_with": ["elemental Hg", "N₂ gas at 1000 K and 1 bar", "solid HgS from the Materials Project"]}, "unpaired_electrons": {"0": 1, "-1": 0}}, "structure": {"cell": {"a": 7.704, "b": 6.544, "c": 6.316}, "sites": [["Cu", "4b", 0.2495, 0.1698, 0], ["Hg", "2a", 0, 0.3448, 0.4947], ["Ge", "2a", 0, 0.6776, 0.0033], ["S", "2a", 0, 0.3432, 0.091], ["S", "2a", 0, 0.7088, 0.6479], ["S", "4b", 0.2297, 0.8446, 0.1382]], "relaxed_in": "r²SCAN", "starting_structure": "a calculated one from the Materials Project"}, "ground_state": {"method": "r²SCAN", "program": "our DFT code", "energy_above_hull_meV_per_atom": 1, "magnetic_order": "none"}, "notes_on_the_results": {"notes": ["Charges from +1 to −1 were calculated, in a supercell of 64 atoms whose images lie 11.9 Å apart. There, at one mean-value k-point, away from Γ, VASP relaxed ten defect structures with PBEsol, and then, with r²SCAN, the best at each charge that the defect held. A relaxation stops, often at its first step in the second functional, once it is predicted to gain under 4 meV more in the first or 8 meV in the second, and that gain is counted. One that runs out of steps may have up to 50 meV left. The size correction (after Kumagai and Oba) uses a static permittivity of 11.6 to 15.2 by axis, from our DFT code's perturbation theory with r²SCAN. That functional gives this crystal a direct gap of only 0.36 eV, so the permittivity is a rough one, from a coarse k-mesh that avoids the points of high symmetry. Of three sites it is on the one that is lowest at a charge of −1, by 0.01 and 0.02 eV in PBEsol. Its other charges were started only there, and on another site its levels may differ.", "Aligned by the mean electrostatic potential, HSE06's valence-band top lies 0.65 eV below r²SCAN's, and its conduction-band bottom 0.15 eV above r²SCAN's, whose gap is 0.38 eV with the supercell's settings. These values leave out spin–orbit coupling, which narrows the ground state's gap by 0.02 eV. Unless it is said below, a deep level stays put while those edges move, so its depth changes by that edge's shift.", "At a charge of 0 the hole has a wide orbital made of the band's own states, so that hole's energy is counted from the valence-band top, and moves with it from r²SCAN to HSE06.", "At a charge of −1, it has 1 Ge at 1.83 Å, 2 Cu at 1.99 Å and 1 Hg at 2.22 Å, where S had 1 Ge at 2.25 Å, 2 Cu at 2.29 Å and 1 Hg at 2.57 Å. At a charge of 0, with one unpaired electron and 36% of the atoms' spin on two Cu and one N, it has 1 Ge at 1.84 Å, 2 Cu at 1.98 Å and 1 Hg at 2.23 Å, where S had 1 Ge at 2.25 Å, 2 Cu at 2.29 Å and 1 Hg at 2.57 Å.", "These energies put the crystal 1 meV per atom above its competing phases of other formulas, which is within the functional's error, so it is taken as level with them, which narrows the chemical potentials' range or fixes them.", "The level (0/−1) is probably shallow, since nearly all of its depth is the correction for the cell's size. Only the nearest neighbours are listed, so longer bonds may be left out.", "Another form of this crystal is 2 meV per atom lower, so this one may be unstable to a distortion that this supercell can't hold."]}, "run_times": {"this_property": ["Our DFT code, r²SCAN single point (16 atoms, 36 k-points): 14 s on 4 vCPUs (AMD EPYC).", "Our DFT code, HSE06 single point with band energies (16 atoms, 54 k-points, bands at 1 k-point): 3.7 min on 16 vCPUs (AMD EPYC).", "Our DFT code, r²SCAN single point with band energies (16 atoms, 64 k-points, bands at 4 k-points): 24 s on 4 vCPUs (AMD EPYC).", "Our DFT code, r²SCAN DFPT permittivity and Born charges with their ground state (16 atoms, 36 k-points): 5.1 min on 16 vCPUs (AMD EPYC).", "Our DFT code, r²SCAN DFPT Γ-point phonons with their ground state (16 atoms, 36 k-points): 39 min on 16 vCPUs (AMD EPYC).", "pydefect, finite-size charge corrections, 9 runs: 2 to 3 s each on 4 vCPUs, summing to 20 s.", "Its runs, timed or not, include those on the perfect crystal, and any on an element, but not those behind its hull of competing phases."]}}